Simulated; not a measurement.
{"material": "amorphous B₀.₅Sc₀.₅O₀.₉₁N₀.₃₉ on GaN", "family": "amorphous insulators on GaN and silicon carbide", "design": {"channel": "GaN", "host": "Sc", "guest": "B", "share": 0.5, "nitrogen": 0.3}, "what": "one periodic stack of amorphous B₀.₅Sc₀.₅O₀.₉₁N₀.₃₉ and GaN(0001), with two interfaces", "formula": "Ga120Sc28B28H18N144O57", "method": "Quenched from the melt with the learned potential PET-MAD, and partly relaxed in r²SCAN with the channel's inner planes held. The barriers use this stack's line-up, HSE06 edges for the channel, and dielectric-dependent PBE0 edges for the vibrating glass. The channel is two mirrored halves, whose backs are capped with hydrogen and face each other across a gap.", "check_against_measurements": {"summary": "Barriers for holes were compared with 18 photoemission values from three groups, mostly of simple oxides on GaN. A change of insulator within one group's values was 0.63 eV off, against 1.03 eV for predicting no change, but among the metal oxides alone it was hardly better than predicting no change. Barriers for electrons failed the same check (1.6 eV off, no better than no change), and oxynitrides, the interface's own dipole and the other properties are unchecked.", "properties": {"barrier for holes": {"bar": "missed, with an error in a change of 0.63 eV, where 0.5 was allowed and predicting no change gives 1.03", "least_change_taken_as_resolved": "0.65 eV"}}, "failed": {"barrier for electrons": "an error in a change of 1.63 eV, against a bar of 0.50 and 1.60 for predicting no change"}}, "known_limit": "Against 12 measured cases on GaN and SiC, ten of this method's conduction edges were within about 0.8 eV, as often high as low. MgO's was about 3 eV too low, and that of an oxide of Al and Ti 1.5 eV too high. So a change in the barrier for electrons between insulators was no better than predicting none.", "caveats": ["By our own rule, a cell is partly crystallised if its cations' strongest Bragg peak is over half a perfect crystal's. Glassy ones have 0.15 to 0.4 of it, and some lie between.", "The hybrid's gaps of these glasses can miss those of real films by about 2 eV either way. Silica's is 9.9 eV against a measured 8.9 (Afanas'ev and Stesmans, 2000), and MgO's barriers on GaN are 2.3 eV for holes and 0.1 for electrons, against a measured 1.2 and 2.8 (Supardan and colleagues, 2019)."], "quench_ps": 13.8, "partly_crystallised": false, "strongest_bragg_peak_of_the_cations": 0.164, "barriers_ev": {"electrons": 1.99, "holes": 0.353}, "r2scan_gap_at_one_k_point_ev": 1.443, "largest_force_left_ev_angstrom": 0.337, "structure_from_learned_potential": {"lattice_angstrom": [[9.567, 5.524, 0.0], [-9.567, 5.524, 0.0], [0.0, 0.0, 45.906]], "sites_fractional": [["Ga", 0.9992, 0.4939, 0.6076], ["Ga", 0.167, 0.829, 0.6141], ["Ga", 0.9903, 0.9841, 0.6137], ["Ga", 0.1693, 0.3263, 0.6156], ["Ga", 0.3232, 0.6549, 0.6119], ["Ga", 0.3335, 0.1648, 0.61], ["Ga", 0.5027, 0.5034, 0.6106], ["Ga", 0.6559, 0.8284, 0.611], ["Ga", 0.4967, 0.9923, 0.6084], ["Ga", 0.6629, 0.3317, 0.6105], ["Ga", 0.837, 0.6646, 0.6064], ["Ga", 0.8351, 0.166, 0.6082], ["N", 0.1632, 0.6633, 0.5969], ["N", 0.3328, 0.9974, 0.5972], ["N", 0.1589, 0.157, 0.5996], ["N", 0.3322, 0.4937, 0.5982], ["N", 0.4884, 0.8235, 0.596], ["N", 0.4997, 0.3358, 0.597], ["N", 0.6681, 0.6679, 0.5967], ["N", 0.8269, 0.9943, 0.5979], ["N", 0.664, 0.1644, 0.5972], ["N", 0.8301, 0.4934, 0.5959], ["N", 0.0045, 0.8309, 0.5963], ["N", 0.0064, 0.3291, 0.5968], ["Ga", 0.1672, 0.6679, 0.5546], ["Ga", 0.3324, 0.9991, 0.5546], ["Ga", 0.1647, 0.1657, 0.5559], ["Ga", 0.3325, 0.4989, 0.5552], ["Ga", 0.4982, 0.8315, 0.554], ["Ga", 0.5, 0.334, 0.5543], ["Ga", 0.6661, 0.6669, 0.5541], ["Ga", 0.8328, 0.9985, 0.5549], ["Ga", 0.6661, 0.1666, 0.5541], ["Ga", 0.8328, 0.4988, 0.5535], ["Ga", 0.0024, 0.8347, 0.5543], ["Ga", 0.0023, 0.3329, 0.5543], ["N", 0.0, 0.5, 0.5407], ["N", 0.1667, 0.8333, 0.5407], ["N", 0.0, 0.0, 0.5407], ["N", 0.1667, 0.3333, 0.5407], ["N", 0.3333, 0.6667, 0.5407], ["N", 0.3333, 0.1667, 0.5407], ["N", 0.5, 0.5, 0.5407], ["N", 0.6667, 0.8333, 0.5407], ["N", 0.5, 0.0, 0.5407], ["N", 0.6667, 0.3333, 0.5407], ["N", 0.8333, 0.6667, 0.5407], ["N", 0.8333, 0.1667, 0.5407], ["Ga", 0.0, 0.5, 0.498], ["Ga", 0.1667, 0.8333, 0.498], ["Ga", 0.0, 0.0, 0.498], ["Ga", 0.1667, 0.3333, 0.498], ["Ga", 0.3333, 0.6667, 0.498], ["Ga", 0.3333, 0.1667, 0.498], ["Ga", 0.5, 0.5, 0.498], ["Ga", 0.6667, 0.8333, 0.498], ["Ga", 0.5, 0.0, 0.498], ["Ga", 0.6667, 0.3333, 0.498], ["Ga", 0.8333, 0.6667, 0.498], ["Ga", 0.8333, 0.1667, 0.498], ["N", 0.1667, 0.6667, 0.4841], ["N", 0.3333, 1.0, 0.4841], ["N", 0.1667, 0.1667, 0.4841], ["N", 0.3333, 0.5, 0.4841], ["N", 0.5, 0.8333, 0.4841], ["N", 0.5, 0.3333, 0.4841], ["N", 0.6667, 0.6667, 0.4841], ["N", 0.8333, 1.0, 0.4841], ["N", 0.6667, 0.1667, 0.4841], ["N", 0.8333, 0.5, 0.4841], ["N", 0.0, 0.8333, 0.4841], ["N", 1.0, 0.3333, 0.4841], ["Ga", 0.1667, 0.6667, 0.4415], ["Ga", 0.3333, 1.0, 0.4415], ["Ga", 0.1667, 0.1667, 0.4415], ["Ga", 0.3333, 0.5, 0.4415], ["Ga", 0.5, 0.8333, 0.4415], ["Ga", 0.5, 0.3333, 0.4415], ["Ga", 0.6667, 0.6667, 0.4415], ["Ga", 0.8333, 1.0, 0.4415], ["Ga", 0.6667, 0.1667, 0.4415], ["Ga", 0.8333, 0.5, 0.4415], ["Ga", 0.0, 0.8333, 0.4415], ["Ga", 1.0, 0.3333, 0.4415], ["N", 0.0, 0.5, 0.4275], ["N", 0.1667, 0.8333, 0.4275], ["N", 0.0, 0.0, 0.4275], ["N", 0.1667, 0.3333, 0.4275], ["N", 0.3333, 0.6667, 0.4275], ["N", 0.3333, 0.1667, 0.4275], ["N", 0.5, 0.5, 0.4275], ["N", 0.6667, 0.8333, 0.4275], ["N", 0.5, 0.0, 0.4275], ["N", 0.6667, 0.3333, 0.4275], ["N", 0.8333, 0.6667, 0.4275], ["N", 0.8333, 0.1667, 0.4275], ["Ga", 0.0, 0.5, 0.3849], ["Ga", 0.1667, 0.8333, 0.3849], ["Ga", 0.0, 0.0, 0.3849], ["Ga", 0.1667, 0.3333, 0.3849], ["Ga", 0.3333, 0.6667, 0.3849], ["Ga", 0.3333, 0.1667, 0.3849], ["Ga", 0.5, 0.5, 0.3849], ["Ga", 0.6667, 0.8333, 0.3849], ["Ga", 0.5, 0.0, 0.3849], ["Ga", 0.6667, 0.3333, 0.3849], ["Ga", 0.8333, 0.6667, 0.3849], ["Ga", 0.8333, 0.1667, 0.3849], ["N", 0.1667, 0.6667, 0.3709], ["N", 0.3333, 1.0, 0.3709], ["N", 0.1667, 0.1667, 0.3709], ["N", 0.3333, 0.5, 0.3709], ["N", 0.5, 0.8333, 0.3709], ["N", 0.5, 0.3333, 0.3709], ["N", 0.6667, 0.6667, 0.3709], ["N", 0.8333, 1.0, 0.3709], ["N", 0.6667, 0.1667, 0.3709], ["N", 0.8333, 0.5, 0.3709], ["N", 0.0, 0.8333, 0.3709], ["N", 1.0, 0.3333, 0.3709], ["H", 0.3333, 1.0, 0.3487], ["H", 0.1667, 0.1667, 0.3487], ["H", 0.3333, 0.5, 0.3487], ["H", 0.5, 0.8333, 0.3487], ["H", 0.6667, 0.6667, 0.3487], ["H", 0.6667, 0.1667, 0.3487], ["H", 0.8333, 0.5, 0.3487], ["H", 0.0, 0.8333, 0.3487], ["H", 1.0, 0.3333, 0.3487], ["Ga", 0.0001, 0.4965, 0.9983], ["Ga", 0.158, 0.8344, 0.9998], ["Ga", 0.9983, 0.9964, 0.0046], ["Ga", 0.1675, 0.3338, 0.9995], ["Ga", 0.3387, 0.672, 0.0005], ["Ga", 0.3344, 0.1653, 0.9982], ["Ga", 0.493, 0.4957, 0.0014], ["Ga", 0.6601, 0.826, 0.9987], ["Ga", 0.5019, 0.998, 0.0047], ["Ga", 0.6689, 0.3307, 0.0001], ["Ga", 0.8331, 0.6658, 0.0001], ["Ga", 0.8317, 0.1604, 0.0005], ["N", 0.1656, 0.6683, 0.0118], ["N", 0.3297, 0.9968, 0.0131], ["N", 0.1691, 0.1664, 0.0138], ["N", 0.3309, 0.5024, 0.0147], ["N", 0.5022, 0.8325, 0.0164], ["N", 0.5007, 0.3307, 0.0135], ["N", 0.6632, 0.6608, 0.0135], ["N", 0.8273, 0.994, 0.0145], ["N", 0.6693, 0.1667, 0.0148], ["N", 0.8347, 0.498, 0.0129], ["N", 0.9976, 0.8291, 0.0166], ["N", 0.9978, 0.3297, 0.0134], ["Ga", 0.1665, 0.667, 0.0557], ["Ga", 0.3317, 0.9997, 0.0565], ["Ga", 0.1681, 0.1676, 0.0565], ["Ga", 0.333, 0.5005, 0.0569], ["Ga", 0.5007, 0.8324, 0.0578], ["Ga", 0.5002, 0.3328, 0.0563], ["Ga", 0.6666, 0.6664, 0.0562], ["Ga", 0.8313, 0.9988, 0.0569], ["Ga", 0.668, 0.1676, 0.0572], ["Ga", 0.834, 0.5001, 0.056], ["Ga", 0.9999, 0.8321, 0.0579], ["Ga", 0.0, 0.3331, 0.0562], ["N", 0.0, 0.5, 0.0705], ["N", 0.1667, 0.8333, 0.0705], ["N", 0.0, 0.0, 0.0705], ["N", 0.1667, 0.3333, 0.0705], ["N", 0.3333, 0.6667, 0.0705], ["N", 0.3333, 0.1667, 0.0705], ["N", 0.5, 0.5, 0.0705], ["N", 0.6667, 0.8333, 0.0705], ["N", 0.5, 0.0, 0.0705], ["N", 0.6667, 0.3333, 0.0705], ["N", 0.8333, 0.6667, 0.0705], ["N", 0.8333, 0.1667, 0.0705], ["Ga", 0.0, 0.5, 0.1131], ["Ga", 0.1667, 0.8333, 0.1131], ["Ga", 0.0, 0.0, 0.1131], ["Ga", 0.1667, 0.3333, 0.1131], ["Ga", 0.3333, 0.6667, 0.1131], ["Ga", 0.3333, 0.1667, 0.1131], ["Ga", 0.5, 0.5, 0.1131], ["Ga", 0.6667, 0.8333, 0.1131], ["Ga", 0.5, 0.0, 0.1131], ["Ga", 0.6667, 0.3333, 0.1131], ["Ga", 0.8333, 0.6667, 0.1131], ["Ga", 0.8333, 0.1667, 0.1131], ["N", 0.1667, 0.6667, 0.1271], ["N", 0.3333, 1.0, 0.1271], ["N", 0.1667, 0.1667, 0.1271], ["N", 0.3333, 0.5, 0.1271], ["N", 0.5, 0.8333, 0.1271], ["N", 0.5, 0.3333, 0.1271], ["N", 0.6667, 0.6667, 0.1271], ["N", 0.8333, 1.0, 0.1271], ["N", 0.6667, 0.1667, 0.1271], ["N", 0.8333, 0.5, 0.1271], ["N", 0.0, 0.8333, 0.1271], ["N", 1.0, 0.3333, 0.1271], ["Ga", 0.1667, 0.6667, 0.1697], ["Ga", 0.3333, 1.0, 0.1697], ["Ga", 0.1667, 0.1667, 0.1697], ["Ga", 0.3333, 0.5, 0.1697], ["Ga", 0.5, 0.8333, 0.1697], ["Ga", 0.5, 0.3333, 0.1697], ["Ga", 0.6667, 0.6667, 0.1697], ["Ga", 0.8333, 1.0, 0.1697], ["Ga", 0.6667, 0.1667, 0.1697], ["Ga", 0.8333, 0.5, 0.1697], ["Ga", 0.0, 0.8333, 0.1697], ["Ga", 1.0, 0.3333, 0.1697], ["N", 0.0, 0.5, 0.1837], ["N", 0.1667, 0.8333, 0.1837], ["N", 0.0, 0.0, 0.1837], ["N", 0.1667, 0.3333, 0.1837], ["N", 0.3333, 0.6667, 0.1837], ["N", 0.3333, 0.1667, 0.1837], ["N", 0.5, 0.5, 0.1837], ["N", 0.6667, 0.8333, 0.1837], ["N", 0.5, 0.0, 0.1837], ["N", 0.6667, 0.3333, 0.1837], ["N", 0.8333, 0.6667, 0.1837], ["N", 0.8333, 0.1667, 0.1837], ["Ga", 0.0, 0.5, 0.2263], ["Ga", 0.1667, 0.8333, 0.2263], ["Ga", 0.0, 0.0, 0.2263], ["Ga", 0.1667, 0.3333, 0.2263], ["Ga", 0.3333, 0.6667, 0.2263], ["Ga", 0.3333, 0.1667, 0.2263], ["Ga", 0.5, 0.5, 0.2263], ["Ga", 0.6667, 0.8333, 0.2263], ["Ga", 0.5, 0.0, 0.2263], ["Ga", 0.6667, 0.3333, 0.2263], ["Ga", 0.8333, 0.6667, 0.2263], ["Ga", 0.8333, 0.1667, 0.2263], ["N", 0.1667, 0.6667, 0.2402], ["N", 0.3333, 1.0, 0.2402], ["N", 0.1667, 0.1667, 0.2402], ["N", 0.3333, 0.5, 0.2402], ["N", 0.5, 0.8333, 0.2402], ["N", 0.5, 0.3333, 0.2402], ["N", 0.6667, 0.6667, 0.2402], ["N", 0.8333, 1.0, 0.2402], ["N", 0.6667, 0.1667, 0.2402], ["N", 0.8333, 0.5, 0.2402], ["N", 0.0, 0.8333, 0.2402], ["N", 1.0, 0.3333, 0.2402], ["H", 0.3333, 1.0, 0.2625], ["H", 0.1667, 0.1667, 0.2625], ["H", 0.3333, 0.5, 0.2625], ["H", 0.5, 0.8333, 0.2625], ["H", 0.6667, 0.6667, 0.2625], ["H", 0.6667, 0.1667, 0.2625], ["H", 0.8333, 0.5, 0.2625], ["H", 0.0, 0.8333, 0.2625], ["H", 1.0, 0.3333, 0.2625], ["Sc", 0.9406, 0.3079, 0.8667], ["N", 0.1801, 0.3393, 0.9589], ["O", 0.0799, 0.2287, 0.8549], ["Sc", 0.1668, 0.684, 0.9389], ["O", 0.4452, 0.6146, 0.709], ["N", 0.8168, 0.4264, 0.7494], ["O", 0.999, 0.09, 0.9109], ["B", 0.7442, 0.8566, 0.7006], ["N", 0.5064, 0.0798, 0.8277], ["Sc", 0.9949, 0.2673, 0.7756], ["O", 0.8166, 0.2094, 0.9043], ["Sc", 0.411, 0.7989, 0.8887], ["B", 0.6171, 0.575, 0.8411], ["O", 0.4213, 0.5504, 0.7998], ["O", 0.9397, 0.8565, 0.9216], ["N", 0.8596, 0.9901, 0.699], ["B", 0.4315, 0.9512, 0.8433], ["O", 0.5168, 0.9924, 0.9639], ["O", 0.3127, 0.1907, 0.7817], ["Sc", 0.7262, 0.1607, 0.8195], ["N", 0.7234, 0.7317, 0.6832], ["B", 0.5321, 0.1327, 0.7212], ["B", 0.8957, 0.3293, 0.6605], ["O", 0.173, 0.4966, 0.6954], ["O", 0.5316, 0.9752, 0.6499], ["O", 0.2521, 0.9116, 0.7713], ["B", 0.8005, 0.4187, 0.7809], ["N", 0.1048, 0.103, 0.6773], ["B", 0.5992, 0.6704, 0.6631], ["Sc", 0.2401, 0.0151, 0.6754], ["O", 0.3669, 0.185, 0.6493], ["O", 0.4847, 0.1497, 0.7469], ["Sc", 0.319, 0.0413, 0.9242], ["N", 0.6379, 0.8033, 0.9575], ["O", 0.6393, 0.6419, 0.7731], ["O", 0.4777, 0.6815, 0.9161], ["B", 0.735, 0.0837, 0.8873], ["Sc", 0.8221, 0.9578, 0.9401], ["B", 0.0554, 0.2331, 0.826], ["Sc", 0.4609, 0.5221, 0.889], ["B", 0.5031, 0.7297, 0.9449], ["O", 0.9678, 0.9484, 0.9661], ["O", 0.4504, 0.8188, 0.6901], ["N", 0.6716, 0.4954, 0.8366], ["Sc", 0.4718, 0.1571, 0.791], ["B", 0.1962, 0.2479, 0.6793], ["N", 0.9045, 0.6382, 0.8844], ["B", 0.1735, 0.1522, 0.7835], ["B", 0.8347, 0.7736, 0.6604], ["O", 0.9979, 0.6068, 0.6999], ["B", 0.9592, 0.011, 0.6764], ["N", 0.3044, 0.2908, 0.7029], ["N", 0.6371, 0.49, 0.9013], ["O", 0.2282, 0.6607, 0.794], ["N", 0.6385, 0.8301, 0.7231], ["Sc", 0.5782, 0.3197, 0.8655], ["B", 0.1575, 0.5414, 0.8793], ["Sc", 0.8338, 0.5172, 0.6758], ["B", 0.733, 0.4374, 0.7303], ["O", 0.3329, 0.3566, 0.9181], ["N", 0.0905, 0.0603, 0.7584], ["O", 0.3319, 0.9189, 0.8651], ["O", 0.5394, 0.5337, 0.6532], ["Sc", 0.998, 0.441, 0.7228], ["N", 0.1885, 0.8388, 0.6543], ["Sc", 0.6544, 0.1486, 0.935], ["N", 0.1584, 0.0078, 0.8948], ["B", 0.2405, 0.856, 0.7438], ["N", 0.239, 0.9207, 0.7171], ["O", 0.8392, 0.6619, 0.6474], ["Sc", 0.5352, 0.3505, 0.937], ["Sc", 0.1993, 0.7262, 0.6871], ["O", 0.8361, 0.1979, 0.6488], ["B", 0.7753, 0.5722, 0.8945], ["O", 0.5182, 0.1924, 0.9096], ["O", 0.4624, 0.8411, 0.8415], ["Sc", 0.1124, 0.8056, 0.8737], ["Sc", 0.7771, 0.0572, 0.7355], ["B", 0.9688, 0.8248, 0.9523], ["O", 0.0968, 0.4176, 0.899], ["O", 0.6602, 0.3339, 0.6521], ["O", 0.0633, 0.514, 0.8553], ["O", 0.3957, 0.3273, 0.8664], ["O", 0.8649, 0.6923, 0.9611], ["O", 0.0524, 0.7577, 0.8329], ["B", 0.2038, 0.6116, 0.7655], ["Sc", 0.284, 0.1206, 0.7358], ["O", 0.9572, 0.2789, 0.8206], ["Sc", 0.6479, 0.1608, 0.6726], ["O", 0.6883, 0.3024, 0.7934], ["O", 0.9512, 0.2428, 0.733], ["O", 0.3589, 0.1681, 0.9581], ["O", 0.96, 0.7925, 0.7669], ["B", 0.0217, 0.9222, 0.7619], ["N", 0.6652, 0.4615, 0.7092], ["N", 0.1484, 0.4719, 0.7566], ["O", 0.2143, 0.712, 0.7432], ["O", 0.8462, 0.3294, 0.6882], ["O", 0.785, 0.1081, 0.7791], ["O", 0.6342, 0.1001, 0.7164], ["O", 0.0266, 0.4945, 0.9575], ["O", 0.4796, 0.1577, 0.6956], ["O", 0.8313, 0.145, 0.9587], ["O", 0.4458, 0.4531, 0.9613], ["B", 0.3121, 0.3822, 0.9473], ["O", 0.2582, 0.6048, 0.651], ["O", 0.3029, 0.5777, 0.8692], ["O", 0.1806, 0.6688, 0.8954], ["N", 0.5698, 0.7725, 0.6498], ["O", 0.4386, 0.4631, 0.7532], ["O", 0.6697, 0.3119, 0.9593], ["O", 0.7714, 0.329, 0.8534], ["O", 0.7684, 0.0882, 0.859], ["B", 0.5073, 0.7567, 0.7086], ["Sc", 0.3594, 0.6425, 0.826], ["Sc", 0.6198, 0.6178, 0.7308], ["B", 0.2129, 0.4834, 0.6669], ["B", 0.5004, 0.551, 0.7775], ["Sc", 0.2073, 0.2156, 0.8839], ["O", 0.9067, 0.5229, 0.797], ["N", 0.1098, 0.2039, 0.8015], ["B", 0.4173, 0.869, 0.9505], ["Sc", 0.8829, 0.5383, 0.8426], ["O", 0.9615, 0.4566, 0.6475], ["Sc", 0.0114, 0.3212, 0.9371], ["Sc", 0.4846, 0.3402, 0.6771], ["Sc", 0.0828, 0.7354, 0.7928], ["O", 0.1167, 0.8371, 0.9568], ["N", 0.9157, 0.9125, 0.6516], ["O", 0.6317, 0.9787, 0.9033], ["N", 0.1958, 0.3513, 0.6576], ["B", 0.5174, 0.8532, 0.6625], ["N", 0.3539, 0.8791, 0.9251], ["B", 0.0335, 0.9857, 0.909], ["O", 0.557, 0.6408, 0.8512], ["N", 0.3725, 0.7234, 0.9598], ["Sc", 0.2819, 0.4413, 0.7269]]}, "structure_after_r2scan": {"lattice_angstrom": [[9.567, 5.524, 0.0], [-9.567, 5.524, 0.0], [0.0, 0.0, 45.906]], "sites_fractional": [["Ga", 0.9988, 0.4971, 0.6081], ["Ga", 0.1663, 0.8327, 0.6134], ["Ga", 0.9924, 0.9891, 0.6145], ["Ga", 0.1727, 0.334, 0.6159], ["Ga", 0.3245, 0.6616, 0.6114], ["Ga", 0.3346, 0.1671, 0.6119], ["Ga", 0.5026, 0.507, 0.6115], ["Ga", 0.6547, 0.8306, 0.611], ["Ga", 0.4979, 0.9974, 0.609], ["Ga", 0.6626, 0.3342, 0.6114], ["Ga", 0.8365, 0.6686, 0.6066], ["Ga", 0.8345, 0.1693, 0.6094], ["N", 0.1623, 0.6656, 0.5965], ["N", 0.3345, 0.002, 0.5971], ["N", 0.1614, 0.1621, 0.6002], ["N", 0.3344, 0.5003, 0.5979], ["N", 0.4897, 0.8289, 0.5958], ["N", 0.4989, 0.3383, 0.5978], ["N", 0.6674, 0.6707, 0.5966], ["N", 0.8278, 0.9975, 0.5988], ["N", 0.6649, 0.1684, 0.5972], ["N", 0.8296, 0.4968, 0.5963], ["N", 0.0028, 0.8351, 0.5961], ["N", 0.0062, 0.3319, 0.5972], ["Ga", 0.1668, 0.6678, 0.5545], ["Ga", 0.3329, 0.0, 0.5549], ["Ga", 0.1653, 0.1662, 0.5564], ["Ga", 0.333, 0.4997, 0.5553], ["Ga", 0.4981, 0.8323, 0.554], ["Ga", 0.4995, 0.334, 0.555], ["Ga", 0.6659, 0.6671, 0.5543], ["Ga", 0.8332, 0.9992, 0.5554], ["Ga", 0.6662, 0.1671, 0.5545], ["Ga", 0.8325, 0.499, 0.5539], ["Ga", 0.0021, 0.8351, 0.5544], ["Ga", 0.0023, 0.3331, 0.5548], ["N", 0.0, 0.5, 0.5407], ["N", 0.1667, 0.8333, 0.5407], ["N", 0.0, 0.0, 0.5407], ["N", 0.1667, 0.3333, 0.5407], ["N", 0.3333, 0.6667, 0.5407], ["N", 0.3333, 0.1667, 0.5407], ["N", 0.5, 0.5, 0.5407], ["N", 0.6667, 0.8333, 0.5407], ["N", 0.5, 0.0, 0.5407], ["N", 0.6667, 0.3333, 0.5407], ["N", 0.8333, 0.6667, 0.5407], ["N", 0.8333, 0.1667, 0.5407], ["Ga", 0.0, 0.5, 0.498], ["Ga", 0.1667, 0.8333, 0.498], ["Ga", 0.0, 0.0, 0.498], ["Ga", 0.1667, 0.3333, 0.498], ["Ga", 0.3333, 0.6667, 0.498], ["Ga", 0.3333, 0.1667, 0.498], ["Ga", 0.5, 0.5, 0.498], ["Ga", 0.6667, 0.8333, 0.498], ["Ga", 0.5, 0.0, 0.498], ["Ga", 0.6667, 0.3333, 0.498], ["Ga", 0.8333, 0.6667, 0.498], ["Ga", 0.8333, 0.1667, 0.498], ["N", 0.1667, 0.6667, 0.4841], ["N", 0.3333, 1.0, 0.4841], ["N", 0.1667, 0.1667, 0.4841], ["N", 0.3333, 0.5, 0.4841], ["N", 0.5, 0.8333, 0.4841], ["N", 0.5, 0.3333, 0.4841], ["N", 0.6667, 0.6667, 0.4841], ["N", 0.8333, 1.0, 0.4841], ["N", 0.6667, 0.1667, 0.4841], ["N", 0.8333, 0.5, 0.4841], ["N", 0.0, 0.8333, 0.4841], ["N", 1.0, 0.3333, 0.4841], ["Ga", 0.1667, 0.6667, 0.4415], ["Ga", 0.3333, 1.0, 0.4415], ["Ga", 0.1667, 0.1667, 0.4415], ["Ga", 0.3333, 0.5, 0.4415], ["Ga", 0.5, 0.8333, 0.4415], ["Ga", 0.5, 0.3333, 0.4415], ["Ga", 0.6667, 0.6667, 0.4415], ["Ga", 0.8333, 1.0, 0.4415], ["Ga", 0.6667, 0.1667, 0.4415], ["Ga", 0.8333, 0.5, 0.4415], ["Ga", 0.0, 0.8333, 0.4415], ["Ga", 1.0, 0.3333, 0.4415], ["N", 0.0, 0.5, 0.4275], ["N", 0.1667, 0.8333, 0.4275], ["N", 0.0, 0.0, 0.4275], ["N", 0.1667, 0.3333, 0.4275], ["N", 0.3333, 0.6667, 0.4275], ["N", 0.3333, 0.1667, 0.4275], ["N", 0.5, 0.5, 0.4275], ["N", 0.6667, 0.8333, 0.4275], ["N", 0.5, 0.0, 0.4275], ["N", 0.6667, 0.3333, 0.4275], ["N", 0.8333, 0.6667, 0.4275], ["N", 0.8333, 0.1667, 0.4275], ["Ga", 0.0, 0.5, 0.3849], ["Ga", 0.1667, 0.8333, 0.3849], ["Ga", 0.0, 0.0, 0.3849], ["Ga", 0.1667, 0.3333, 0.3849], ["Ga", 0.3333, 0.6667, 0.3849], ["Ga", 0.3333, 0.1667, 0.3849], ["Ga", 0.5, 0.5, 0.3849], ["Ga", 0.6667, 0.8333, 0.3849], ["Ga", 0.5, 0.0, 0.3849], ["Ga", 0.6667, 0.3333, 0.3849], ["Ga", 0.8333, 0.6667, 0.3849], ["Ga", 0.8333, 0.1667, 0.3849], ["N", 0.1667, 0.6667, 0.3709], ["N", 0.3333, 1.0, 0.3709], ["N", 0.1667, 0.1667, 0.3709], ["N", 0.3333, 0.5, 0.3709], ["N", 0.5, 0.8333, 0.3709], ["N", 0.5, 0.3333, 0.3709], ["N", 0.6667, 0.6667, 0.3709], ["N", 0.8333, 1.0, 0.3709], ["N", 0.6667, 0.1667, 0.3709], ["N", 0.8333, 0.5, 0.3709], ["N", 0.0, 0.8333, 0.3709], ["N", 1.0, 0.3333, 0.3709], ["H", 0.3333, 1.0, 0.3487], ["H", 0.1667, 0.1667, 0.3487], ["H", 0.3333, 0.5, 0.3487], ["H", 0.5, 0.8333, 0.3487], ["H", 0.6667, 0.6667, 0.3487], ["H", 0.6667, 0.1667, 0.3487], ["H", 0.8333, 0.5, 0.3487], ["H", 0.0, 0.8333, 0.3487], ["H", 1.0, 0.3333, 0.3487], ["Ga", 0.0046, 0.5015, 0.9985], ["Ga", 0.1593, 0.8342, 0.9992], ["Ga", 0.0012, 0.9979, 0.0036], ["Ga", 0.1705, 0.336, 0.9993], ["Ga", 0.3416, 0.6752, 0.0001], ["Ga", 0.3382, 0.1663, 0.9951], ["Ga", 0.4947, 0.4975, 0.001], ["Ga", 0.6632, 0.8285, 0.9985], ["Ga", 0.5052, 0.0009, 0.0044], ["Ga", 0.6728, 0.3347, 0.0009], ["Ga", 0.835, 0.6684, 0.9997], ["Ga", 0.8366, 0.1643, 0.0007], ["N", 0.1695, 0.6709, 0.0125], ["N", 0.3323, 0.9993, 0.0123], ["N", 0.1732, 0.1677, 0.0128], ["N", 0.3337, 0.5051, 0.0145], ["N", 0.5053, 0.8354, 0.0163], ["N", 0.5016, 0.3314, 0.0129], ["N", 0.6649, 0.6624, 0.0134], ["N", 0.8311, 0.9966, 0.0143], ["N", 0.6726, 0.1695, 0.0149], ["N", 0.8387, 0.5022, 0.0132], ["N", 0.9998, 0.831, 0.0163], ["N", 0.0017, 0.3337, 0.0135], ["Ga", 0.1671, 0.6675, 0.0557], ["Ga", 0.3316, 0.0002, 0.0558], ["Ga", 0.1689, 0.1677, 0.0558], ["Ga", 0.3333, 0.501, 0.0566], ["Ga", 0.5009, 0.8326, 0.0576], ["Ga", 0.4995, 0.3324, 0.0559], ["Ga", 0.6666, 0.6664, 0.0561], ["Ga", 0.8318, 0.999, 0.0567], ["Ga", 0.6683, 0.1678, 0.0572], ["Ga", 0.8347, 0.5009, 0.056], ["Ga", 1.0, 0.8323, 0.0576], ["Ga", 0.0005, 0.3337, 0.0561], ["N", 0.0, 0.5, 0.0705], ["N", 0.1667, 0.8333, 0.0705], ["N", 0.0, 0.0, 0.0705], ["N", 0.1667, 0.3333, 0.0705], ["N", 0.3333, 0.6667, 0.0705], ["N", 0.3333, 0.1667, 0.0705], ["N", 0.5, 0.5, 0.0705], ["N", 0.6667, 0.8333, 0.0705], ["N", 0.5, 0.0, 0.0705], ["N", 0.6667, 0.3333, 0.0705], ["N", 0.8333, 0.6667, 0.0705], ["N", 0.8333, 0.1667, 0.0705], ["Ga", 0.0, 0.5, 0.1131], ["Ga", 0.1667, 0.8333, 0.1131], ["Ga", 0.0, 0.0, 0.1131], ["Ga", 0.1667, 0.3333, 0.1131], ["Ga", 0.3333, 0.6667, 0.1131], ["Ga", 0.3333, 0.1667, 0.1131], ["Ga", 0.5, 0.5, 0.1131], ["Ga", 0.6667, 0.8333, 0.1131], ["Ga", 0.5, 0.0, 0.1131], ["Ga", 0.6667, 0.3333, 0.1131], ["Ga", 0.8333, 0.6667, 0.1131], ["Ga", 0.8333, 0.1667, 0.1131], ["N", 0.1667, 0.6667, 0.1271], ["N", 0.3333, 1.0, 0.1271], ["N", 0.1667, 0.1667, 0.1271], ["N", 0.3333, 0.5, 0.1271], ["N", 0.5, 0.8333, 0.1271], ["N", 0.5, 0.3333, 0.1271], ["N", 0.6667, 0.6667, 0.1271], ["N", 0.8333, 1.0, 0.1271], ["N", 0.6667, 0.1667, 0.1271], ["N", 0.8333, 0.5, 0.1271], ["N", 0.0, 0.8333, 0.1271], ["N", 1.0, 0.3333, 0.1271], ["Ga", 0.1667, 0.6667, 0.1697], ["Ga", 0.3333, 1.0, 0.1697], ["Ga", 0.1667, 0.1667, 0.1697], ["Ga", 0.3333, 0.5, 0.1697], ["Ga", 0.5, 0.8333, 0.1697], ["Ga", 0.5, 0.3333, 0.1697], ["Ga", 0.6667, 0.6667, 0.1697], ["Ga", 0.8333, 1.0, 0.1697], ["Ga", 0.6667, 0.1667, 0.1697], ["Ga", 0.8333, 0.5, 0.1697], ["Ga", 0.0, 0.8333, 0.1697], ["Ga", 1.0, 0.3333, 0.1697], ["N", 0.0, 0.5, 0.1837], ["N", 0.1667, 0.8333, 0.1837], ["N", 0.0, 0.0, 0.1837], ["N", 0.1667, 0.3333, 0.1837], ["N", 0.3333, 0.6667, 0.1837], ["N", 0.3333, 0.1667, 0.1837], ["N", 0.5, 0.5, 0.1837], ["N", 0.6667, 0.8333, 0.1837], ["N", 0.5, 0.0, 0.1837], ["N", 0.6667, 0.3333, 0.1837], ["N", 0.8333, 0.6667, 0.1837], ["N", 0.8333, 0.1667, 0.1837], ["Ga", 0.0, 0.5, 0.2263], ["Ga", 0.1667, 0.8333, 0.2263], ["Ga", 0.0, 0.0, 0.2263], ["Ga", 0.1667, 0.3333, 0.2263], ["Ga", 0.3333, 0.6667, 0.2263], ["Ga", 0.3333, 0.1667, 0.2263], ["Ga", 0.5, 0.5, 0.2263], ["Ga", 0.6667, 0.8333, 0.2263], ["Ga", 0.5, 0.0, 0.2263], ["Ga", 0.6667, 0.3333, 0.2263], ["Ga", 0.8333, 0.6667, 0.2263], ["Ga", 0.8333, 0.1667, 0.2263], ["N", 0.1667, 0.6667, 0.2402], ["N", 0.3333, 1.0, 0.2402], ["N", 0.1667, 0.1667, 0.2402], ["N", 0.3333, 0.5, 0.2402], ["N", 0.5, 0.8333, 0.2402], ["N", 0.5, 0.3333, 0.2402], ["N", 0.6667, 0.6667, 0.2402], ["N", 0.8333, 1.0, 0.2402], ["N", 0.6667, 0.1667, 0.2402], ["N", 0.8333, 0.5, 0.2402], ["N", 0.0, 0.8333, 0.2402], ["N", 1.0, 0.3333, 0.2402], ["H", 0.3333, 1.0, 0.2625], ["H", 0.1667, 0.1667, 0.2625], ["H", 0.3333, 0.5, 0.2625], ["H", 0.5, 0.8333, 0.2625], ["H", 0.6667, 0.6667, 0.2625], ["H", 0.6667, 0.1667, 0.2625], ["H", 0.8333, 0.5, 0.2625], ["H", 0.0, 0.8333, 0.2625], ["H", 1.0, 0.3333, 0.2625], ["Sc", 0.9551, 0.3387, 0.8672], ["N", 0.1849, 0.347, 0.9589], ["O", 0.096, 0.2654, 0.8575], ["Sc", 0.1764, 0.6917, 0.9369], ["O", 0.4483, 0.6252, 0.7076], ["N", 0.8292, 0.4578, 0.7481], ["O", 0.0026, 0.0938, 0.9117], ["B", 0.7464, 0.8677, 0.7007], ["N", 0.5355, 0.1297, 0.8288], ["Sc", 0.0184, 0.2788, 0.7754], ["O", 0.8414, 0.2314, 0.9052], ["Sc", 0.4225, 0.8263, 0.8872], ["B", 0.5984, 0.5372, 0.8367], ["O", 0.422, 0.6146, 0.8006], ["O", 0.953, 0.8579, 0.9205], ["N", 0.8598, 0.0023, 0.6992], ["B", 0.4536, 0.0028, 0.8452], ["O", 0.5293, 0.0014, 0.9641], ["O", 0.3465, 0.2271, 0.7845], ["Sc", 0.7525, 0.1669, 0.8175], ["N", 0.7273, 0.745, 0.6831], ["B", 0.5554, 0.1641, 0.727], ["B", 0.8892, 0.3334, 0.661], ["O", 0.1755, 0.5121, 0.6945], ["O", 0.5348, 0.9846, 0.6499], ["O", 0.231, 0.9356, 0.7653], ["B", 0.8354, 0.4545, 0.7791], ["N", 0.0941, 0.1399, 0.6737], ["B", 0.6016, 0.678, 0.6634], ["Sc", 0.1962, 0.0143, 0.6736], ["O", 0.3604, 0.1796, 0.6516], ["O", 0.5108, 0.181, 0.7532], ["Sc", 0.3508, 0.061, 0.9157], ["N", 0.6434, 0.8105, 0.9573], ["O", 0.6359, 0.6569, 0.7759], ["O", 0.486, 0.7016, 0.9148], ["B", 0.7615, 0.1049, 0.8887], ["Sc", 0.8257, 0.964, 0.9392], ["B", 0.0858, 0.2792, 0.828], ["Sc", 0.4687, 0.5375, 0.8888], ["B", 0.5099, 0.7405, 0.9441], ["O", 0.9699, 0.9482, 0.9652], ["O", 0.4569, 0.8332, 0.6902], ["N", 0.6329, 0.4449, 0.8274], ["Sc", 0.5392, 0.2634, 0.7975], ["B", 0.2007, 0.2743, 0.6789], ["N", 0.8827, 0.6468, 0.8772], ["B", 0.219, 0.2158, 0.7872], ["B", 0.8407, 0.7818, 0.6616], ["O", 0.997, 0.6174, 0.6981], ["B", 0.9597, 0.03, 0.6764], ["N", 0.3024, 0.3033, 0.7033], ["N", 0.6344, 0.5043, 0.9025], ["O", 0.2101, 0.6948, 0.7903], ["N", 0.6403, 0.8392, 0.7234], ["Sc", 0.5711, 0.2879, 0.8652], ["B", 0.1699, 0.5781, 0.878], ["Sc", 0.8292, 0.5236, 0.6757], ["B", 0.7389, 0.4651, 0.7304], ["O", 0.3316, 0.3782, 0.9169], ["N", 0.1197, 0.1323, 0.7623], ["O", 0.3982, 0.0044, 0.8726], ["O", 0.5448, 0.5417, 0.6533], ["Sc", 0.9976, 0.4529, 0.722], ["N", 0.183, 0.8478, 0.653], ["Sc", 0.6751, 0.1631, 0.9369], ["N", 0.1655, 0.02, 0.8942], ["B", 0.2293, 0.8734, 0.7391], ["N", 0.2357, 0.9432, 0.7129], ["O", 0.8381, 0.669, 0.6474], ["Sc", 0.5496, 0.3631, 0.9376], ["Sc", 0.2012, 0.741, 0.6857], ["O", 0.8295, 0.2017, 0.6496], ["B", 0.7633, 0.5812, 0.8917], ["O", 0.5564, 0.2163, 0.9098], ["O", 0.4343, 0.8681, 0.8399], ["Sc", 0.0825, 0.8125, 0.8749], ["Sc", 0.7859, 0.0675, 0.7364], ["B", 0.9702, 0.8226, 0.952], ["O", 0.1039, 0.4645, 0.9003], ["O", 0.6553, 0.3357, 0.6526], ["O", 0.084, 0.5423, 0.8518], ["O", 0.3996, 0.3093, 0.8693], ["O", 0.8587, 0.6928, 0.9605], ["O", 0.0729, 0.7935, 0.8334], ["B", 0.1954, 0.6392, 0.7626], ["Sc", 0.306, 0.1335, 0.7396], ["O", 0.9733, 0.3024, 0.8205], ["Sc", 0.6414, 0.165, 0.6757], ["O", 0.7563, 0.3304, 0.7937], ["O", 0.9547, 0.2581, 0.7338], ["O", 0.371, 0.1726, 0.9545], ["O", 0.9595, 0.8694, 0.7744], ["B", 0.0337, 0.9966, 0.7679], ["N", 0.6646, 0.4835, 0.71], ["N", 0.146, 0.4969, 0.7559], ["O", 0.2185, 0.7374, 0.739], ["O", 0.8407, 0.3365, 0.6887], ["O", 0.8126, 0.1084, 0.781], ["O", 0.6436, 0.1154, 0.7202], ["O", 0.0348, 0.5062, 0.9581], ["O", 0.5008, 0.1926, 0.7021], ["O", 0.8435, 0.1561, 0.9592], ["O", 0.4498, 0.4575, 0.9608], ["B", 0.3164, 0.3934, 0.9467], ["O", 0.2619, 0.6267, 0.6505], ["O", 0.315, 0.6131, 0.8692], ["O", 0.186, 0.7086, 0.8915], ["N", 0.5714, 0.7796, 0.6498], ["O", 0.4258, 0.4977, 0.7566], ["O", 0.6812, 0.3234, 0.9604], ["O", 0.7867, 0.3548, 0.8568], ["O", 0.7854, 0.1104, 0.8599], ["B", 0.5097, 0.7672, 0.7086], ["Sc", 0.3138, 0.6663, 0.8243], ["Sc", 0.616, 0.632, 0.7331], ["B", 0.2214, 0.5057, 0.6662], ["B", 0.4942, 0.5904, 0.7799], ["Sc", 0.212, 0.2258, 0.8849], ["O", 0.9192, 0.5744, 0.7944], ["N", 0.169, 0.2787, 0.8058], ["B", 0.4268, 0.8795, 0.9508], ["Sc", 0.8745, 0.5418, 0.8388], ["O", 0.9578, 0.46, 0.6477], ["Sc", 0.0223, 0.3393, 0.9366], ["Sc", 0.4793, 0.3453, 0.6789], ["Sc", 0.0788, 0.7823, 0.7922], ["O", 0.1111, 0.8242, 0.9576], ["N", 0.9356, 0.9211, 0.6541], ["O", 0.6645, 0.9973, 0.9055], ["N", 0.2186, 0.382, 0.6565], ["B", 0.5212, 0.8627, 0.6624], ["N", 0.3631, 0.8898, 0.9256], ["B", 0.0434, 0.9942, 0.9097], ["O", 0.5685, 0.6196, 0.8503], ["N", 0.3776, 0.7307, 0.9596], ["Sc", 0.2798, 0.4572, 0.7266]]}, "definitions": "The barrier for holes is the channel's valence edge less the insulator's, and that for electrons is the insulator's conduction edge less the channel's. By our own rule, the glass's valence edge passes over one filled level for every 20 anions, which in oxides usually puts it 0.2 to 0.7 eV under the highest, and with nitrogen can put it further. Its conduction edge passes over up to as many empty levels that are spread over fewer than ten atoms.", "run_times": ["r²SCAN and HSE06 on the channel's crystal (4 atoms): 11 s on 16 vCPUs (Intel Xeon).", "melt, quench and vibrations of the glass with PET-MAD, 6 runs (120 atoms): 2,252 to 2,642 s each on 4 vCPUs (AMD EPYC).", "r²SCAN relaxation of the glass in the DFT code, 6 runs (120 atoms): 533 to 1,695 s each on 16 vCPUs (AMD EPYC, Intel Xeon).", "levels of the glass in the DFT code, once with HSE06 and twice with dielectric-dependent PBE0, 6 runs (120 atoms): 348 to 788 s each on 16 vCPUs (Intel Xeon).", "melt and quench of the insulator on the channel with PET-MAD, 10 runs (305 atoms): 842 to 1,966 s each on 16 vCPUs (AMD EPYC, Intel Xeon).", "r²SCAN relaxation of the stack in the DFT code, 10 runs (395 atoms): 420 to 1,782 s each on 16 vCPUs (Intel Xeon)."]}